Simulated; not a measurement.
{"formula": "La8RuGa2", "space_group": "C2/m", "property": "Bader charges", "method": {"name": "r²SCAN, with Bader's analysis of the density", "program": "our DFT code", "known_error": "In our tests on over 100 crystals, our DFT code's and VASP's mean charges of an element differed by 0.01 e in the median, and by about 0.3 e at most, in perchlorates, where our DFT code's match a calculation with all the electrons."}, "notes": ["Sites are numbered by element in the order of the structure's list, and are given only where an element's atoms differ by 0.05 e or more.", "A Bader charge is not an oxidation state: in a salt it's usually smaller, and in an alloy it also counts how the atoms share the space.", "Our own script averages the atoms' charges, and gives any maximum of the density on a bond between two like atoms of a non-metal or metalloid to those atoms.", "Electrons between the atoms, as in an electride, count as an atom's unless the density has a maximum there."], "structure": {"cell": {"a": 18.786, "b": 5.361, "c": 6.902, "beta": 109.96}, "sites": [["La", "4i", 0.0902, 0, 0.4116], ["La", "4i", 0.1541, 0, 0.9318], ["La", "4i", 0.2877, 0, 0.7357], ["La", "4i", 0.491, 0, 0.2123], ["Ru", "2a", 0, 0, 0], ["Ga", "4i", 0.323, 0, 0.3062]], "relaxed_in": "r²SCAN", "starting_structure": "a calculated one from the Alexandria database"}, "values": {"mean_charges_e": {"La": 0.7, "Ru": -2.12, "Ga": -1.75}, "charges_of_unlike_sites_e": {"La1": 0.6, "La2": 0.78, "La3": 0.77, "La4": 0.66}, "mean_basin_volumes_Å3": {"La": 28.4, "Ru": 31.5, "Ga": 33.8}}, "ground_state": {"method": "r²SCAN", "program": "our DFT code", "energy_above_hull_meV_per_atom": 53, "magnetic_order": "none"}, "run_times": {"this_property": ["Our DFT code, r²SCAN single point with Bader charges (11 atoms, 315 k-points): 24 s on 16 vCPUs (AMD EPYC)."]}}